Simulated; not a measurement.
{"material": "amorphous Be₀.₆Ta₀.₄O₁.₆ on GaN", "family": "amorphous insulators on GaN and silicon carbide", "design": {"channel": "GaN", "host": "Be", "guest": "Ta", "share": 0.4, "nitrogen": 0}, "what": "band alignment of amorphous Be₀.₆Ta₀.₄O₁.₆ on GaN(0001)", "method": "The line-up is the mean of 10 stacks in r²SCAN, and the insulator's edges are the median of 6 vibrating cells in dielectric-dependent PBE0. All were quenched with the learned potential PET-MAD. The channel's edges are HSE06's, with spin–orbit coupling. The code is our DFT code, but for the channel's lattice and spin–orbit shift and the permittivity, which are VASP's. The interfaces are abrupt, with no interlayer. A stack has a gap if r²SCAN gives it over 0.3 eV at its one k-point. The others are averaged in, and the barriers are unsound if they are the majority. The optical permittivity is from r²SCAN in VASP.", "check_against_measurements": {"summary": "Barriers for holes were compared with 18 photoemission values from three groups, mostly of simple oxides on GaN. A change of insulator within one group's values was 0.63 eV off, against 1.03 eV for predicting no change, but among the metal oxides alone it was hardly better than predicting no change. Barriers for electrons failed the same check (1.6 eV off, no better than no change), and oxynitrides, the interface's own dipole and the other properties are unchecked.", "properties": {"barrier for holes": {"bar": "missed, with an error in a change of 0.63 eV, where 0.5 was allowed and predicting no change gives 1.03", "least_change_taken_as_resolved": "0.65 eV"}}, "failed": {"barrier for electrons": "an error in a change of 1.63 eV, against a bar of 0.50 and 1.60 for predicting no change"}}, "known_limit": "Against 12 measured cases on GaN and SiC, ten of this method's conduction edges were within about 0.8 eV, as often high as low. MgO's was about 3 eV too low, and that of an oxide of Al and Ti 1.5 eV too high. So a change in the barrier for electrons between insulators was no better than predicting none.", "caveats": ["By our own rule, a cell is partly crystallised if its cations' strongest Bragg peak is over half a perfect crystal's. Glassy ones have 0.15 to 0.4 of it, and some lie between.", "The hybrid's gaps of these glasses can miss those of real films by about 2 eV either way. Silica's is 9.9 eV against a measured 8.9 (Afanas'ev and Stesmans, 2000), and MgO's barriers on GaN are 2.3 eV for holes and 0.1 for electrons, against a measured 1.2 and 2.8 (Supardan and colleagues, 2019)."], "percent_of_stacks_with_a_gap": 100.0, "channel_gap_ev": 3.154, "values": {"electron_barrier_ev": 1.809, "hole_barrier_ev": 1.259, "insulator_gap_ev": 6.222, "density_g_cm3": 5.377, "optical_permittivity": 3.354}, "standard_errors_of_sampling": {"electron_barrier_ev": 0.101, "hole_barrier_ev": 0.095, "insulator_gap_ev": 0.047, "density_g_cm3": 0.073, "optical_permittivity": 0.037}, "partly_crystallised_but_counted_with_the_rest": {"stacks": "0 of 10", "cells_of_the_glass": "0 of 6"}, "definitions": "The barrier for holes is the channel's valence edge less the insulator's, and that for electrons is the insulator's conduction edge less the channel's. By our own rule, the glass's valence edge passes over one filled level for every 20 anions, which in oxides usually puts it 0.2 to 0.7 eV under the highest, and with nitrogen can put it further. Its conduction edge passes over up to as many empty levels that are spread over fewer than ten atoms.", "run_times": ["r²SCAN and HSE06 on the channel's crystal in our DFT code (4 atoms): 11 s on 16 vCPUs (Intel Xeon).", "melt, quench and vibrations of the glass with PET-MAD, 6 runs (117 atoms): 2,863 to 4,003 s each on 4 vCPUs (AMD EPYC).", "r²SCAN relaxation of the glass in our DFT code, 6 runs (117 atoms): 340 to 501 s each on 16 vCPUs (AMD EPYC, Intel Xeon).", "levels of the glass in our DFT code, once with HSE06 and twice with dielectric-dependent PBE0, 6 runs (117 atoms): 192 to 860 s each on 16 vCPUs (AMD EPYC, Intel Xeon).", "melt and quench of the insulator on the channel with PET-MAD, 10 runs (294 atoms): 1,228 to 2,573 s each on 16 vCPUs (AMD EPYC).", "r²SCAN relaxation of the stack in our DFT code, 10 runs (384 atoms): 313 to 788 s each on 16 vCPUs (AMD EPYC, Intel Xeon)."]}